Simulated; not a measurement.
{"formula": "Ti2Si", "space_group": "I4/mcm", "property": "relaxed structure and formation energy", "method": {"name": "r²SCAN", "program": "dft", "known_error": "On alloys and other crystals with few anions or none in our tests, it missed measured formation enthalpies by 0.05 eV per atom and volumes by 1.5% on average. Its competing phases and elements may have used one too. Put on one zero, their energies agreed within 0.13 meV per atom in nine of ten, but about one magnetic run in fifty ended in another state."}, "notes": ["A learned potential took the relaxation's first steps, and DFT finished it. No distortion of lower symmetry was looked for, except any that an order of spins or orbitals brings, so the crystal may be unstable against one.", "The hull is built from a list of measured and predicted phases of these elements, in the same method. Most of those were relaxed by a learned potential and then loosely by DFT, which in a few left the potential's cell as it was.", "In our tests the cohesive energies of 22 transition metals missed by 0.4 eV per atom on average, and a compound carries its elements' errors in proportion.", "The states at the Fermi level are averaged over about 0.1 eV.", "The formation energy is relative to ω-Ti (lower in r²SCAN than its usual form) and diamond Si."], "structure": {"cell": {"a": 6.134, "c": 4.919}, "sites": [["Ti", "8h", 0.1537, 0.6537, 0], ["Si", "4a", 0, 0, 0.25]], "relaxed_in": "r²SCAN", "before_relaxation": {"source": "a calculated one, made by putting other elements into a structure from the Materials Project or the Crystallography Open Database and relaxing it with the learned potential PET-OMat", "space_group": "I4/mcm", "cell": {"a": 6.152, "c": 4.953}, "sites": [["Ti", "8h", 0.1544, 0.6544, 0], ["Si", "4a", 0, 0, 0.25]]}}, "values": {"formation_energy_eV_per_atom": -0.714, "energy_above_hull_meV_per_atom": 0, "cohesive_energy_eV_per_atom": 5.39, "band_gap_eV": 0.0, "states_at_fermi_level_per_eV_per_atom": 0.43, "unenhanced_sommerfeld_coefficient_mJ_per_K2_per_mol_of_atoms": 1.01, "density_g_per_cm3": 4.44, "volume_Å3_per_atom": 15.42, "magnetic_order": "none", "dimensions_of_bonding": 3, "is_polar": false, "nearest_neighbours_Å": {"Si–Si": 2.46, "Ti–Si": 2.63}, "neighbours": {"Ti": "4 Si at 2.63 Å and 11 Ti at 2.67 to 3.29 Å", "Si": "2 Si at 2.46 Å and 8 Ti at 2.63 Å"}, "lowest_mixture_of_other_formulas": [{"formula": "Ti5Si3", "space_group": "P6_3/mcm", "share_of_atoms": 0.889, "formation_energy_eV_per_atom": -0.802, "structure_is_from": "the Materials Project"}, {"formula": "Ti", "share_of_atoms": 0.111}], "energy_above_that_mixture_meV_per_atom": -1}, "notes_on_the_results": {"notes": ["Learned potentials relaxed some other structures of this formula and put them higher, and DFT didn't calculate them. The nearest is in space group P6_3/mmc, and is estimated to lie about 75 meV per atom higher.", "The relaxed crystal is itself among the listed phases, one built by analogy with a form of Hf₂Si.", "No lower state came from starting with parallel spins."]}, "run_times": {"relaxation_and_ground_state": ["r²SCAN single point, 5 runs (6 atoms): from 4 s (96 k-points, spin-polarised) to 6 s (7×7×7 k-mesh, spin-polarised, light settings) on 4 vCPUs, summing to 24 s.", "r²SCAN relaxation (6 atoms, 8×8×8 k-mesh, 6 steps): 14 s on 4 vCPUs (Intel Xeon 6975P-C).", "r²SCAN single point with band energies (6 atoms, 8×8×8 k-mesh, bands at 248 k-points): 14 s on 4 vCPUs (Intel Xeon Platinum 8488C).", "Together these used 3.5 vCPU-minutes."]}}